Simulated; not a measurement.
{"formula": "BaZrO3", "space_group": "R-3c", "property": "point defect", "of": {"defect": "O vacancy"}, "method": {"name": "HSE06 supercell at one k-point, with the atoms held where r²SCAN left them after a search in PBEsol, and corrected for its size", "program": "VASP 6.6.1, with our DFT code for the band gap and the permittivities, and pydefect 0.10.1 for the correction", "known_error": "Seven anion vacancies' levels were 0.5 eV from measured ones on average."}, "notes": ["Charges from +2 to 0 were calculated, in a supercell of 60 atoms whose images lie 10.3 Å apart. There, at one mean-value k-point, away from Γ, VASP relaxed six defect structures with PBEsol, and then, with r²SCAN, the best at each charge that the defect held. A relaxation stops, often at its first step in the second functional, once it is predicted to gain under 4 meV more in the first or 8 meV in the second, and that gain is counted. One that runs out of steps may have up to 50 meV left. The size correction (after Kumagai and Oba) uses a static permittivity of 53 to 54 by axis.", "The remaining notes are on the crystal's structure and ground state.", "The gap in r²SCAN is typically 20 to 30% too narrow, by our tests."], "caution": "Some of these results are doubtful; see the notes after them.", "structure": {"cell": {"a": 5.947, "c": 14.564}, "sites": [["Ba", "6a", 0, 0, 0.25], ["Zr", "6b", 0, 0, 0], ["O", "18e", 0.4921, 0, 0.25]], "relaxed_in": "r²SCAN", "starting_structure": "a calculated one from the Open Quantum Materials Database"}, "values": {"host_band_gap_eV": 4.7, "stable_charges": [2, 1, 0], "further_charges_may_be_stable": true, "transition_levels": [{"charges": "+2/+1", "above_valence_band_eV": 3.28, "below_conduction_band_eV": 1.42}, {"charges": "+1/0", "above_valence_band_eV": 4.23, "below_conduction_band_eV": 0.47}]}, "ground_state": {"method": "r²SCAN", "program": "our DFT code", "energy_above_hull_meV_per_atom": 0, "magnetic_order": "none"}, "notes_on_the_results": {"notes": ["VASP then ran HSE06 on three of the defect's structures and on the perfect cell, with the atoms held. Those are the states that were stable in r²SCAN or might become so, and the hybrid hasn't tested any other charge. The valence-band top is the perfect cell's highest level, moved by r²SCAN's step from its k-point to the true top, and the gap of 4.7 eV is HSE06's by our DFT code.", "As the Fermi level rises through the gap, the defect's charge goes from +2 to +1, then 0. (+2/+1) lies 3.28 eV above the valence-band top and 1.42 eV below the conduction-band bottom. (+1/0) lies 4.23 eV above the valence-band top and 0.47 eV below the conduction-band bottom. No negative state was found to be stable in the gap.", "Counting from the valence-band top, the study from r²SCAN's energies, in the same gap, has (+2/+1) at 3.30 eV; (+1/0) at 4.26 eV.", "At a charge of +2, its 2 nearest Zr (at first 2.10 Å away) move about 0.15 Å outwards. At a charge of +1, with one unpaired electron and 43% of the atoms' spin on two Zr, its 2 nearest Zr (at first 2.10 Å away) move about 0.1 Å outwards. At a charge of 0, its 2 nearest Zr (at first 2.10 Å away) move by under 0.05 Å on average.", "No run was made at a negative charge, since the search stops where PBEsol shows no level of the defect's own for more electrons, so such a state isn't ruled out.", "HSE06 often makes so wide a gap too narrow, by a few tenths of an eV or, in the widest, by over 2 eV, so levels may lie further from one edge or both than is given, and one just inside the true gap may be missed.", "The remaining notes are on the crystal's structure and ground state.", "The crystal's structure is within 0.1 Å of space group Pm-3m."]}, "run_times": {"this_property": ["Our DFT code, r²SCAN single point, 2 runs (10 atoms): 6 s (4×4×4 k-mesh) and 10 s (7×7×7 k-mesh) on 4 vCPUs (AMD EPYC).", "Our DFT code, HSE06 single point (10 atoms, 50 k-points): 11 s on 16 vCPUs (AMD EPYC).", "Our DFT code, r²SCAN single point with band energies (10 atoms, 5×5×5 k-mesh, bands at 4 k-points): 7 s on 4 vCPUs (AMD EPYC).", "Our DFT code, r²SCAN DFPT Γ-point phonons, permittivity and Born charges with their ground state (10 atoms, 4×4×4 k-mesh, further k-points of its own for the field's response): 14 s on 16 vCPUs (AMD EPYC).", "pydefect, finite-size charge corrections, 7 runs: 2 to 3 s each on 4 vCPUs, summing to 15 s.", "Its runs, timed or not, include those on the perfect crystal, and the semilocal search for the defect's structures."]}}